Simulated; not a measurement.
{"formula": "C8H12CuN6O8", "space_group": "P2_1/c", "property": "electric field gradients and quadrupole couplings", "method": {"name": "r²SCAN+rVV10", "program": "dft", "known_error": "In our tests on 74 crystals, none a known magnet or with a U, 83 quadrupole couplings lay typically 10% from the measured ones, but small ones can be far off, and in four salts with nearly degenerate d orbitals Fe's Mössbauer splittings were mostly 1.6 to 3 times too large."}, "notes": ["The gradients are for atoms at rest. Vzz is the tensor's principal value of largest size. A coupling is the size of eQVzz/h, for the isotope's tabulated quadrupole moment Q (Stone, IAEA, INDC(NDS)-0833, 2021). A site's number counts its element's sites in the structure's order.", "The gradients are those of the magnetic state, whose order, uneven filling of the orbitals or slight distortion can give a site a gradient or an asymmetry that the structure's symmetry forbids. Where it makes a site's atoms differ, the largest is given. An NQR line leaves out the hyperfine field of that order, which would split it.", "Our tests had no ²H, and no ¹⁴N in a molecule. Where water or a CH₃, NH₃ or NH₄ group turns, a measured coupling is an average, and can be far smaller.", "The remaining notes are on the crystal's structure and ground state.", "Without a U, the gap in r²SCAN+rVV10 of a compound with moments on an open d shell can be several times too narrow.", "r²SCAN+rVV10 can choose the wrong magnetic order, or give one to a crystal that really has none."], "caution": "Some of these results are doubtful; see the notes after them.", "structure": {"cell": {"a": 7.215, "b": 13.98, "c": 7.082, "beta": 115.58}, "sites": [["Cu", "2a", 0, 0, 0], ["C", "4e", 0.029, 0.1967, 0.8875], ["C", "4e", 0.3133, 0.2168, 0.4331], ["C", "4e", 0.3406, 0.1194, 0.0216], ["C", "4e", 0.4362, 0.2031, 0.0082], ["O", "4e", 0.1311, 0.5759, 0.3572], ["O", "4e", 0.2452, 0.0187, 0.6012], ["O", "4e", 0.2657, 0.6316, 0.0331], ["O", "4e", 0.2905, 0.522, 0.8277], ["N", "4e", 0.1096, 0.2207, 0.3693], ["N", "4e", 0.1374, 0.1168, 0.9636], ["N", "4e", 0.2673, 0.5457, 0.9871], ["H", "4e", 0.0398, 0.6273, 0.2642], ["H", "4e", 0.1351, 0.6927, 0.6608], ["H", "4e", 0.1746, 0.5387, 0.2629], ["H", "4e", 0.3762, 0.1475, 0.4242], ["H", "4e", 0.4249, 0.0538, 0.084], ["H", "4e", 0.4, 0.7053, 0.4432]], "relaxed_in": "r²SCAN+rVV10", "starting_structure": "a measured one from the Crystallography Open Database"}, "values": {"sites": {"Cu": {"Vzz_1e21_V_per_m2": -12.6, "asymmetry": 0.02, "Vzz_axis": "at 88° to its shortest bond (to O)", "isotope": "63Cu", "quadrupole_coupling_size_MHz": 67.2, "highest_NQR_line_MHz": 33.6}, "C1": {"Vzz_1e21_V_per_m2": 3.33, "asymmetry": 0.9}, "C2": {"Vzz_1e21_V_per_m2": 4.39, "asymmetry": 0.63}, "C3": {"Vzz_1e21_V_per_m2": 3.89, "asymmetry": 0.75}, "C4": {"Vzz_1e21_V_per_m2": 3.25, "asymmetry": 0.15}, "O1": {"Vzz_1e21_V_per_m2": -11.0, "asymmetry": 0.56, "isotope": "17O", "quadrupole_coupling_size_MHz": 6.81, "highest_NQR_line_MHz": 1.94}, "O2": {"Vzz_1e21_V_per_m2": 21.6, "asymmetry": 0.7, "isotope": "17O", "quadrupole_coupling_size_MHz": 13.4, "highest_NQR_line_MHz": 3.71}, "O3": {"Vzz_1e21_V_per_m2": 21.2, "asymmetry": 0.95, "isotope": "17O", "quadrupole_coupling_size_MHz": 13.1, "highest_NQR_line_MHz": 3.5}, "O4": {"Vzz_1e21_V_per_m2": 21.7, "asymmetry": 0.9, "isotope": "17O", "quadrupole_coupling_size_MHz": 13.4, "highest_NQR_line_MHz": 3.6}, "N1": {"Vzz_1e21_V_per_m2": -8.53, "asymmetry": 0.26, "isotope": "14N", "quadrupole_coupling_size_MHz": 4.21, "highest_NQR_line_MHz": 3.43}, "N2": {"Vzz_1e21_V_per_m2": -5.62, "asymmetry": 0.06, "isotope": "14N", "quadrupole_coupling_size_MHz": 2.78, "highest_NQR_line_MHz": 2.13}, "N3": {"Vzz_1e21_V_per_m2": -0.49, "asymmetry": 0.64, "isotope": "14N", "quadrupole_coupling_size_MHz": 0.243, "highest_NQR_line_MHz": 0.221}, "H1": {"Vzz_1e21_V_per_m2": 2.52, "asymmetry": 0.13, "isotope": "2H", "quadrupole_coupling_size_MHz": 0.174, "highest_NQR_line_MHz": 0.136}, "H2": {"Vzz_1e21_V_per_m2": 2.75, "asymmetry": 0.09, "isotope": "2H", "quadrupole_coupling_size_MHz": 0.19, "highest_NQR_line_MHz": 0.147}, "H3": {"Vzz_1e21_V_per_m2": 2.74, "asymmetry": 0.14, "isotope": "2H", "quadrupole_coupling_size_MHz": 0.189, "highest_NQR_line_MHz": 0.148}, "H4": {"Vzz_1e21_V_per_m2": 2.72, "asymmetry": 0.04, "isotope": "2H", "quadrupole_coupling_size_MHz": 0.188, "highest_NQR_line_MHz": 0.143}, "H5": {"Vzz_1e21_V_per_m2": 2.74, "asymmetry": 0.05, "isotope": "2H", "quadrupole_coupling_size_MHz": 0.189, "highest_NQR_line_MHz": 0.144}, "H6": {"Vzz_1e21_V_per_m2": 2.88, "asymmetry": 0.03, "isotope": "2H", "quadrupole_coupling_size_MHz": 0.199, "highest_NQR_line_MHz": 0.151}}}, "ground_state": {"method": "r²SCAN+rVV10", "program": "dft", "energy_above_hull_meV_per_atom": 413, "magnetic_order": "antiferromagnetic", "kind_of_order_is_decided_in_this_method": false}, "notes_on_the_results": {"notes": ["Among the atoms of Cu, Vzz lies along 2 different directions.", "By Löwdin's projections, Cu's d orbitals hold 9.28 electrons, and dxy + dx²−y² − (dxz + dyz)/2 − dz² is −0.60, with z along the axis of Vzz. These counts move charge from anions to cations, so they compare only between sites with like neighbours, and to about 0.03 electron. A positive imbalance makes Vzz more positive, but uneven p orbitals, which aren't counted, often outweigh it.", "Where the asymmetry is near 1, Vzz's sign and axis say little.", "The remaining notes are on the crystal's structure and ground state.", "Its volume ends 7% smaller than in the measured structure from which it began. The calculation leaves out thermal and zero-point expansion.", "The magnetic order is undecided, since the lowest states are too close to rank with confidence. The spins lie 7.1 Å or more apart and hardly couple, so they would be paramagnetic at all but the lowest temperatures.", "The gap depends on the order: in r²SCAN+rVV10 and on the same k-points, another state, with a net moment of 1.0 μB per formula unit, has a gap that is 0.06 eV narrower."]}, "run_times": {"this_property": ["r²SCAN+rVV10 single point with electric field gradients (70 atoms, 60 k-points, spin-polarised): 3.2 min on 16 vCPUs (Intel Xeon).", "r²SCAN+rVV10 single point (70 atoms, 60 k-points, spin-polarised): 85 s on 16 vCPUs (AMD EPYC).", "Together these used 74 vCPU-minutes."]}}